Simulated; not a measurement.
{"material": "BiScO₃/La₀.₅Y₀.₅LuO₃ on BiScO₃(001)", "family": "junctions of perovskite oxides", "design": {"substrate": "BiScO3", "face": "001", "first": "BiScO3", "second": "La0.5Y0.5LuO3"}, "junction": "BiScO₃/La₀.₅Y₀.₅LuO₃ on BiScO₃(001)", "structure": "perovskite", "substrate": "BiScO₃", "face": "(001)", "method": {"program": "dft", "version": "0.2.0 for most permittivities and relaxations of superlattices", "settings": "PAW at 520 eV. Each layer is relaxed in r²SCAN as a strained bulk crystal. Its band edges are those of a dielectric-dependent hybrid, which is PBE0 with its share of exact exchange set once to the inverse of the layer's electronic permittivity in r²SCAN. r²SCAN adds the shifts from a finer k-mesh and from spin–orbit coupling. The potentials at the atoms of an r²SCAN superlattice line up the two layers, whose middles are held while the interfaces relax, and the barriers are the mean of its two interfaces'."}, "check_against_measurements": {"summary": "The barrier for holes was compared with five measured junctions (Schafranek et al., 2011; Treske et al., 2015; Baniecki et al., 2017; Kim et al., 2019; Hoffmann et al., 2026), which are too few for a verdict. Two of the five are photoemission values that their authors think 0.3 and 0.4 eV too small, and two more junctions were left out since laboratories disagree. Its mean error was 0.58 eV in a value, more than the measured values' mean size of 0.34 eV, and 0.43 eV in a change between two junctions, which beats predicting no change (0.73 eV) only through one of the five. Two barriers calculated as 1.1 eV were measured as 0.16 and 0.30 eV, and one calculated as −0.54 eV as 0.15 eV. HSE06, which hadn't been chosen beforehand, did better on the same five, with 0.37 eV in a value and 0.16 eV in a change. The barrier for electrons did worse than predicting no change, with a mean error of 1.2 eV on six junctions, whose values were derived from valence offsets and gaps, or from tunnelling fits that their authors call underestimates (Kim et al., 2017 and 2019; Cho et al., 2021). Alloys and the gaps are unchecked.", "properties": {"barrier for holes": {"bar": "missed, with too few cases, an error in a change of 0.43 eV, against a bar of 0.35 and 0.73 for predicting no change, and an error in a value of 0.58 eV, against a bar of 0.17", "least_change_taken_as_resolved": "0.75 eV"}}, "failed": {"barrier for electrons": "an error in a change of 0.83 eV, against a bar of 0.13 and 0.27 for predicting no change"}}, "warnings": "An alloy is one small ordered cell, the interfaces are undoped, and the atoms don't vibrate. Whether a layer could be grown, or would relax its strain, separate or take another structure, is untested. Each bulk layer keeps a centre of inversion, so a ferroelectric is calculated unpolarised. The superlattice's free planes can polarise. In five junctions with a titanate, barring their moves in the plane changed the r²SCAN line-up by up to 0.05 eV. Relaxed in the DFT code's r²SCAN, eleven alloys' lattice constants lay from 0.1% below to 0.8% above the interpolated ones, so an alloy's strains can be out by that much. Two B cations in equal amounts are in rock-salt order, whose gap may be far from a random alloy's. The layers share an AO plane at one interface and a BO₂ plane at the other, and the barriers are the mean of the two. Those planes leave no charge even where the cations' valences differ, so any electron gas is left out.", "definitions": "The barrier for electrons is the second layer's conduction edge less the first's, and that for holes is the first's valence edge less the second's. Of the four methods, the last is the result, and the only one that the check against measurements speaks of. The substrate only sets the lattice in the plane. Strain is positive under tension, against a lattice that in an alloy is interpolated linearly between calculated ones.", "barriers_from_the_first_layer_into_the_second_eV": {"r²SCAN": {"electrons": 1.754, "holes": -0.26}, "HSE06": {"electrons": 1.84, "holes": 0.351}, "dielectric-dependent hybrid": {"electrons": 2.031, "holes": 0.635}, "that hybrid with spin–orbit coupling": {"electrons": 2.552, "holes": 0.391}}, "calculated_alignment": "straddling (type I)", "layers": [{"material": "BiScO₃", "is_an_ordered_model_of_an_alloy": false, "strains_along_the_cell_vectors_in_the_plane_percent": [0.0, 0.0], "principal_strains_in_the_plane_percent": [0.0, 0.0], "strain_along_the_growth_percent": -0.16, "mean_bonds_A": {"Sc–O": 2.121}, "mean_B_O_B_angles_degrees": {"in the plane": 143.6, "across the plane": 142.8}, "electronic_permittivity_r2scan": 6.05, "share_of_exact_exchange": 0.165, "orbitals_of_the_edges_r2scan": {"valence": {"O 2p": 0.789, "Sc 4s": 0.006, "Sc 3d": 0.02, "Bi 6s": 0.156, "Bi 6p": 0.023}, "conduction": {"O 2s": 0.134, "O 2p": 0.118, "Sc 3s": 0.005, "Sc 4s": 0.014, "Sc 3d": 0.204, "Bi 6p": 0.523}}, "gap_eV": {"r²SCAN": 3.247, "HSE06": 3.88, "dielectric-dependent hybrid": 3.983, "that hybrid with spin–orbit coupling": 3.488}, "structure_before_relaxing_A": {"symbols": ["O", "O", "O", "O", "O", "O", "O", "O", "O", "O", "O", "O", "Sc", "Sc", "Sc", "Sc", "Bi", "Bi", "Bi", "Bi"], "cell": [[5.697, 0.0, 0.0], [0.0, 5.697, 0.0], [0.0, 0.0, 8.057]], "positions": [[1.281825, 1.566675, -0.201419], [4.130325, 1.281825, 0.201419], [1.566675, 4.415175, -0.201419], [4.415175, 4.130325, 0.201419], [0.284858, 0.0, 2.01425], [2.563642, 2.8485, 2.01425], [1.281825, 1.566675, 4.229919], [4.130325, 1.281825, 3.827081], [1.566675, 4.415175, 4.229919], [4.415175, 4.130325, 3.827081], [-0.284858, 0.0, 6.04275], [3.133358, 2.8485, 6.04275], [0.0, 0.0, 0.0], [2.8485, 2.8485, 0.0], [0.0, 0.0, 4.0285], [2.8485, 2.8485, 4.0285], [2.8485, 0.0, 2.01425], [0.0, 2.8485, 2.01425], [2.8485, 0.0, 6.04275], [0.0, 2.8485, 6.04275]]}, "structure_after_relaxing_A": {"symbols": ["O", "O", "O", "O", "O", "O", "O", "O", "O", "O", "O", "O", "Sc", "Sc", "Sc", "Sc", "Bi", "Bi", "Bi", "Bi"], "cell": [[5.697, 0.0, 0.0], [0.0, 5.697, 0.0], [0.0, 0.0, 8.04404]], "positions": [[1.068985, 1.7568, 7.595729], [3.917485, 1.0917, 0.448311], [1.779515, 4.6053, 7.595729], [4.628015, 3.9402, 0.448311], [0.65418, 0.176827, 2.01101], [2.19432, 3.025327, 2.01101], [1.068985, 1.7568, 4.470331], [3.917485, 1.0917, 3.573709], [1.779515, 4.6053, 4.470331], [4.628015, 3.9402, 3.573709], [5.04282, -0.176827, 6.03303], [3.50268, 2.671673, 6.03303], [0.0, -0.0, -0.0], [2.8485, 2.8485, -0.0], [0.0, -0.0, 4.02202], [2.8485, 2.8485, 4.02202], [2.891847, -0.20082, 2.01101], [-0.043347, 2.64768, 2.01101], [2.805153, 0.20082, 6.03303], [0.043347, 3.04932, 6.03303]]}}, {"material": "La₀.₅Y₀.₅LuO₃", "is_an_ordered_model_of_an_alloy": true, "strains_along_the_cell_vectors_in_the_plane_percent": [-2.35, -2.35], "principal_strains_in_the_plane_percent": [-2.35, -2.35], "strain_along_the_growth_percent": 3.02, "mean_bonds_A": {"Lu–O": 2.196}, "warning": "The spin–orbit shift of a valence edge with Lu 4f in it is r²SCAN's, and is too large. In LaLuO₃ the DFT code gives 0.21 eV in r²SCAN, and 0.04 eV in the hybrid itself.", "mean_B_O_B_angles_degrees": {"in the plane": 138.1, "across the plane": 138.2}, "electronic_permittivity_r2scan": 4.26, "share_of_exact_exchange": 0.235, "orbitals_of_the_edges_r2scan": {"valence": {"O 2p": 0.677, "Lu 5p": 0.01, "Lu 4f": 0.306}, "conduction": {"O 2s": 0.005, "O 2p": 0.047, "Lu 5d": 0.286, "La 5d": 0.169, "La 4f": 0.416, "Y 4d": 0.076}}, "gap_eV": {"r²SCAN": 4.741, "HSE06": 6.072, "dielectric-dependent hybrid": 6.649, "that hybrid with spin–orbit coupling": 6.431}, "structure_before_relaxing_A": {"symbols": ["O", "O", "O", "O", "O", "O", "O", "O", "O", "O", "O", "O", "Lu", "Lu", "Lu", "Lu", "La", "Y", "La", "Y"], "cell": [[5.697, 0.0, 0.0], [0.0, 5.697, 0.0], [0.0, 0.0, 8.369485]], "positions": [[1.281825, 1.566675, -0.209225], [4.130325, 1.281825, 0.209225], [1.566675, 4.415175, -0.209225], [4.415175, 4.130325, 0.209225], [0.284867, 0.0, 2.092371], [2.563633, 2.8485, 2.092371], [1.281825, 1.566675, 4.393967], [4.130325, 1.281825, 3.975517], [1.566675, 4.415175, 4.393967], [4.415175, 4.130325, 3.975517], [-0.284867, 0.0, 6.277113], [3.133367, 2.8485, 6.277113], [0.0, 0.0, 0.0], [2.8485, 2.8485, 0.0], [0.0, 0.0, 4.184742], [2.8485, 2.8485, 4.184742], [2.8485, 0.0, 2.092371], [0.0, 2.8485, 2.092371], [2.8485, 0.0, 6.277113], [0.0, 2.8485, 6.277113]]}, "structure_after_relaxing_A": {"symbols": ["O", "O", "O", "O", "O", "O", "O", "O", "O", "O", "O", "O", "Lu", "Lu", "Lu", "Lu", "La", "Y", "La", "Y"], "cell": [[5.697, 0.0, 0.0], [0.0, 5.697, 0.0], [0.0, 0.0, 8.50018]], "positions": [[1.091078, 1.762366, 7.837834], [3.967405, 1.124529, 0.588502], [1.729595, 4.572471, 7.911679], [4.605922, 3.934634, 0.662346], [0.652532, 0.391183, 2.125045], [2.024925, 3.101935, 2.125045], [1.091078, 1.762366, 4.912436], [3.967405, 1.124529, 3.661589], [1.729595, 4.572471, 4.838592], [4.605922, 3.934634, 3.587744], [5.044468, -0.391183, 6.375135], [3.672075, 2.595065, 6.375135], [0.0, -0.0, -0.0], [2.8485, 2.8485, -0.0], [0.0, -0.0, 4.25009], [2.8485, 2.8485, 4.25009], [2.928247, -0.279342, 2.125045], [-0.14043, 2.558374, 2.125045], [2.768753, 0.279342, 6.375135], [0.14043, 3.138626, 6.375135]]}}], "superlattice": {"thicknesses_A": {"BiScO₃": 22.1, "La₀.₅Y₀.₅LuO₃": 27.6}, "atoms_held": [1, 3, 6, 8, 11, 14, 17, 20, 23, 26, 29, 31, 34, 36, 39, 42, 45, 48, 51, 53, 56, 59, 63, 66, 70, 73, 76, 79, 82, 85, 89, 92, 95, 98, 102, 105, 108, 111, 115, 118], "structure_before_relaxing_A": {"symbols": ["O", "O", "O", "O", "O", "O", "O", "O", "O", "O", "O", "O", "O", "O", "O", "O", "O", "O", "O", "O", "O", "O", "O", "O", "O", "O", "O", "O", "O", "O", "O", "O", "O", "Sc", "Sc", "Sc", "Sc", "Sc", "Sc", "Sc", "Sc", "Sc", "Sc", "Sc", "Bi", "Bi", "Bi", "Bi", "Bi", "Bi", "Bi", "Bi", "Bi", "Bi", "Bi", "O", "O", "O", "O", "O", "O", "O", "O", "O", "O", "O", "O", "O", "O", "O", "O", "O", "O", "O", "O", "O", "O", "O", "O", "O", "O", "O", "O", "O", "O", "O", "O", "O", "O", "O", "O", "O", "O", "O", "Lu", "Lu", "Lu", "Lu", "Lu", "Lu", "Lu", "Lu", "Lu", "Lu", "Lu", "Lu", "Lu", "La", "La", "La", "Y", "Y", "Y", "La", "La", "La", "La", "Y", "Y", "Y"], "cell": [[5.697, 0.0, 0.0], [0.0, 5.697, 0.0], [0.0, 0.0, 49.746695]], "positions": [[1.068985, 1.7568, 49.298384], [1.068985, 1.7568, 7.595729], [1.068985, 1.7568, 15.639769], [3.917485, 1.0917, 8.492351], [3.917485, 1.0917, 16.536391], [1.779515, 4.6053, 49.298384], [1.779515, 4.6053, 7.595729], [1.779515, 4.6053, 15.639769], [4.628015, 3.9402, 8.492351], [4.628015, 3.9402, 16.536391], [0.65418, 0.176827, 2.01101], [0.65418, 0.176827, 10.05505], [0.65418, 0.176827, 18.09909], [2.19432, 3.025327, 2.01101], [2.19432, 3.025327, 10.05505], [2.19432, 3.025327, 18.09909], [1.068985, 1.7568, 4.470331], [1.068985, 1.7568, 12.514371], [1.068985, 1.7568, 20.558411], [3.917485, 1.0917, 3.573709], [3.917485, 1.0917, 11.617749], [3.917485, 1.0917, 19.661789], [1.779515, 4.6053, 4.470331], [1.779515, 4.6053, 12.514371], [1.779515, 4.6053, 20.558411], [4.628015, 3.9402, 3.573709], [4.628015, 3.9402, 11.617749], [4.628015, 3.9402, 19.661789], [5.04282, 5.520173, 6.03303], [5.04282, 5.520173, 14.07707], [3.50268, 2.671673, 6.03303], [3.50268, 2.671673, 14.07707], [3.50268, 2.671673, 22.12111], [0.0, 0.0, 0.0], [0.0, 0.0, 8.04404], [0.0, 0.0, 16.08808], [2.8485, 2.8485, 8.04404], [2.8485, 2.8485, 16.08808], [0.0, 0.0, 4.02202], [0.0, 0.0, 12.06606], [0.0, 0.0, 20.1101], [2.8485, 2.8485, 4.02202], [2.8485, 2.8485, 12.06606], [2.8485, 2.8485, 20.1101], [2.891847, 5.49618, 2.01101], [2.891847, 5.49618, 10.05505], [2.891847, 5.49618, 18.09909], [5.653653, 2.64768, 2.01101], [5.653653, 2.64768, 10.05505], [5.653653, 2.64768, 18.09909], [2.805153, 0.20082, 6.03303], [2.805153, 0.20082, 14.07707], [0.043347, 3.04932, 6.03303], [0.043347, 3.04932, 14.07707], [0.043347, 3.04932, 22.12111], [1.091078, 1.762366, 23.583809], [1.091078, 1.762366, 32.083989], [1.091078, 1.762366, 40.584169], [3.967405, 1.124529, 24.834657], [3.967405, 1.124529, 33.334837], [3.967405, 1.124529, 41.835017], [3.967405, 1.124529, 0.588502], [1.729595, 4.572471, 23.657654], [1.729595, 4.572471, 32.157834], [1.729595, 4.572471, 40.658014], [4.605922, 3.934634, 24.908501], [4.605922, 3.934634, 33.408681], [4.605922, 3.934634, 41.908861], [4.605922, 3.934634, 0.662346], [0.652532, 0.391183, 26.3712], [0.652532, 0.391183, 34.87138], [0.652532, 0.391183, 43.37156], [2.024925, 3.101935, 26.3712], [2.024925, 3.101935, 34.87138], [2.024925, 3.101935, 43.37156], [1.091078, 1.762366, 29.158591], [1.091078, 1.762366, 37.658771], [1.091078, 1.762366, 46.158951], [3.967405, 1.124529, 27.907744], [3.967405, 1.124529, 36.407924], [3.967405, 1.124529, 44.908104], [1.729595, 4.572471, 29.084747], [1.729595, 4.572471, 37.584927], [1.729595, 4.572471, 46.085107], [4.605922, 3.934634, 27.833899], [4.605922, 3.934634, 36.334079], [4.605922, 3.934634, 44.834259], [5.044468, 5.305817, 22.12111], [5.044468, 5.305817, 30.62129], [5.044468, 5.305817, 39.12147], [5.044468, 5.305817, 47.62165], [3.672075, 2.595065, 30.62129], [3.672075, 2.595065, 39.12147], [3.672075, 2.595065, 47.62165], [0.0, 0.0, 24.246155], [0.0, 0.0, 32.746335], [0.0, 0.0, 41.246515], [2.8485, 2.8485, 24.246155], [2.8485, 2.8485, 32.746335], [2.8485, 2.8485, 41.246515], [2.8485, 2.8485, -0.0], [0.0, 0.0, 28.496245], [0.0, 0.0, 36.996425], [0.0, 0.0, 45.496605], [2.8485, 2.8485, 28.496245], [2.8485, 2.8485, 36.996425], [2.8485, 2.8485, 45.496605], [2.928247, 5.417658, 26.3712], [2.928247, 5.417658, 34.87138], [2.928247, 5.417658, 43.37156], [5.55657, 2.558374, 26.3712], [5.55657, 2.558374, 34.87138], [5.55657, 2.558374, 43.37156], [2.768753, 0.279342, 22.12111], [2.768753, 0.279342, 30.62129], [2.768753, 0.279342, 39.12147], [2.768753, 0.279342, 47.62165], [0.14043, 3.138626, 30.62129], [0.14043, 3.138626, 39.12147], [0.14043, 3.138626, 47.62165]]}, "structure_after_relaxing_A": {"symbols": ["O", "O", "O", "O", "O", "O", "O", "O", "O", "O", "O", "O", "O", "O", "O", "O", "O", "O", "O", "O", "O", "O", "O", "O", "O", "O", "O", "O", "O", "O", "O", "O", "O", "Sc", "Sc", "Sc", "Sc", "Sc", "Sc", "Sc", "Sc", "Sc", "Sc", "Sc", "Bi", "Bi", "Bi", "Bi", "Bi", "Bi", "Bi", "Bi", "Bi", "Bi", "Bi", "O", "O", "O", "O", "O", "O", "O", "O", "O", "O", "O", "O", "O", "O", "O", "O", "O", "O", "O", "O", "O", "O", "O", "O", "O", "O", "O", "O", "O", "O", "O", "O", "O", "O", "O", "O", "O", "O", "O", "Lu", "Lu", "Lu", "Lu", "Lu", "Lu", "Lu", "Lu", "Lu", "Lu", "Lu", "Lu", "Lu", "La", "La", "La", "Y", "Y", "Y", "La", "La", "La", "La", "Y", "Y", "Y"], "cell": [[5.697, 0.0, 0.0], [0.0, 5.697, 0.0], [0.0, 0.0, 49.746695]], "positions": [[1.072524, 1.68056, 49.140449], [1.068985, 1.7568, 7.595729], [1.065226, 1.757925, 15.641715], [3.917485, 1.0917, 8.492351], [3.924939, 1.092112, 16.538618], [1.622789, 4.499593, 49.095618], [1.779515, 4.6053, 7.595729], [1.780329, 4.603543, 15.632517], [4.628015, 3.9402, 8.492351], [4.644083, 3.924958, 16.513222], [0.684298, 0.168495, 1.982935], [0.65418, 0.176827, 10.05505], [0.645544, 0.196899, 18.087084], [2.181403, 3.00578, 2.037123], [2.19432, 3.025327, 10.05505], [2.196337, 2.995569, 18.07524], [1.089969, 1.736606, 4.487123], [1.068985, 1.7568, 12.514371], [1.103169, 1.719211, 20.570815], [3.913054, 1.074326, 3.57369], [3.917485, 1.0917, 11.617749], [3.889895, 1.065973, 19.682214], [1.789181, 4.597531, 4.473832], [1.779515, 4.6053, 12.514371], [1.746064, 4.573443, 20.479775], [4.653494, 3.923128, 3.569063], [4.628015, 3.9402, 11.617749], [4.607069, 3.928961, 19.645968], [5.051748, 5.517041, 6.02534], [5.04282, 5.520173, 14.07707], [3.51028, 2.667329, 6.035212], [3.50268, 2.671673, 14.07707], [3.517516, 2.640638, 22.118726], [0.003026, -0.013403, -0.104414], [0.0, 0.0, 8.04404], [-0.002026, -0.006433, 16.082195], [2.8485, 2.8485, 8.04404], [2.854095, 2.848539, 16.07952], [0.019556, -0.009369, 4.008921], [0.0, 0.0, 12.06606], [-0.012131, -0.035644, 20.119042], [2.858427, 2.844402, 4.03067], [2.8485, 2.8485, 12.06606], [2.848162, 2.870599, 20.07648], [2.900076, 5.502553, 2.039217], [2.891847, 5.49618, 10.05505], [2.874031, 5.505161, 18.105086], [5.68305, 2.641227, 1.998075], [5.653653, 2.64768, 10.05505], [5.65998, 2.626695, 18.066162], [2.810699, 0.200868, 6.036749], [2.805153, 0.20082, 14.07707], [0.051689, 3.0468, 6.03107], [0.043347, 3.04932, 14.07707], [0.044375, 2.979322, 22.073919], [1.108619, 1.7813, 23.586105], [1.091078, 1.762366, 32.083989], [1.092698, 1.761123, 40.577388], [4.078832, 1.20749, 24.887432], [3.967405, 1.124529, 33.334837], [3.977104, 1.143625, 41.850671], [3.868579, 0.935058, 0.375234], [1.976376, 4.782156, 23.919472], [1.729595, 4.572471, 32.157834], [1.723249, 4.574214, 40.656868], [4.640596, 3.942564, 24.918089], [4.605922, 3.934634, 33.408681], [4.589462, 3.95162, 41.917352], [4.754769, 3.859185, 0.382354], [0.679086, 0.395263, 26.398861], [0.652532, 0.391183, 34.87138], [0.657242, 0.405644, 43.376298], [2.02515, 3.086756, 26.390233], [2.024925, 3.101935, 34.87138], [2.008474, 3.103111, 43.370345], [1.094604, 1.765341, 29.169238], [1.091078, 1.762366, 37.658771], [1.081768, 1.7862, 46.213089], [3.999406, 1.161419, 27.899806], [3.967405, 1.124529, 36.407924], [3.990401, 1.160075, 44.889392], [1.721214, 4.569847, 29.108111], [1.729595, 4.572471, 37.584927], [1.77931, 4.633537, 46.019948], [4.585959, 3.96281, 27.835315], [4.605922, 3.934634, 36.334079], [4.594532, 3.958059, 44.845628], [5.127505, 5.566776, 22.125485], [5.040137, 5.30841, 30.628738], [5.044468, 5.305817, 39.12147], [5.071232, 5.337083, 47.635919], [3.675261, 2.596584, 30.627558], [3.672075, 2.595065, 39.12147], [3.641427, 2.606249, 47.60138], [0.045044, -0.034131, 24.290111], [0.0, 0.0, 32.746335], [-0.001108, 0.006143, 41.251111], [2.836625, 2.863239, 24.322868], [2.8485, 2.8485, 32.746335], [2.839963, 2.851653, 41.249306], [2.873044, 2.848492, -0.078536], [0.003451, 0.002413, 28.509655], [0.0, 0.0, 36.996425], [0.007885, 0.015471, 45.493083], [2.846508, 2.857651, 28.507856], [2.8485, 2.8485, 36.996425], [2.820882, 2.85075, 45.48083], [2.944858, 5.438197, 26.359035], [2.928247, 5.417658, 34.87138], [2.928337, 5.422759, 43.383416], [5.53416, 2.539603, 26.408005], [5.55657, 2.558374, 34.87138], [5.527985, 2.565461, 43.376462], [2.790882, 0.248593, 22.105441], [2.769313, 0.283194, 30.630073], [2.768753, 0.279342, 39.12147], [2.768809, 0.263396, 47.627251], [0.143091, 3.142601, 30.629643], [0.14043, 3.138626, 39.12147], [0.106219, 3.142228, 47.693804]]}}, "run_times": ["r²SCAN relaxation of a strained layer in the DFT code, 4 runs (20 atoms): 30 to 128 s each on 16 vCPUs (AMD EPYC, Intel Xeon).", "r²SCAN bands and permittivity of a strained layer in the DFT code, 2 runs (20 atoms): 56 to 260 s each on 16 vCPUs (AMD EPYC, Intel Xeon).", "r²SCAN, HSE06, dielectric-dependent hybrid and spin–orbit levels of a strained layer in the DFT code, 2 runs (20 atoms): 326 to 368 s each on 16 vCPUs (Intel Xeon).", "r²SCAN relaxation of the superlattice (120 atoms): 459 s on 16 vCPUs (Intel Xeon)."]}